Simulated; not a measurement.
{"formula": "Sr4BiO(PO4)3", "space_group": "P2_1/m", "property": "refractive index and optical absorption", "method": {"name": "r²SCAN by independent particles, moved to HSE06's gap, without excitons, local fields, phonons or spin–orbit coupling", "program": "dft", "known_error": "In our tests on 54 crystals with direct gaps over 1.2 eV, it missed the refractive index measured below the gap by 3% on average, while Abbe numbers were about a quarter too high, and absorption near the edge was often only half the measured."}, "notes": ["If p, d or f levels of Bi form a band edge, spin–orbit coupling mixes them, which can brighten a weak or forbidden transition, though not one that parity forbids, and can shrink the spread between polarisations.", "The onsets share the error of HSE06's gap. In our tests on 56 compounds of Tl, Pb or Bi, HSE06 without spin–orbit coupling missed the measured gap by 0.5 eV on average, and was usually too wide.", "Coordinates of k are in the reciprocal axes of the conventional cell.", "The remaining notes are on the crystal's structure and ground state.", "With spin–orbit coupling a gap in r²SCAN is usually too narrow, so it needn't be nearer the real one than the gap without."], "caution": "Some of these results are doubtful; see the notes after them.", "values": {"refractive_index_at_long_wavelengths": 1.75, "electronic_permittivity": 3.06, "refractive_index_at_589_nm": 1.77, "refractive_index_at_589_nm_by_polarisation": {"along b": 1.75, "at 28° from a": 1.77, "at 58° from c": 1.79}, "birefringence_at_long_wavelengths": 0.036, "birefringence_at_589_nm": 0.039, "abbe_number": 48, "onset_of_direct_absorption_at_1_per_μm_eV": 5.69, "onset_above_band_gap_eV": 0.16, "onset_of_direct_absorption_at_10_per_μm_eV": 5.76, "direct_absorption_at_589_nm_per_μm": 0, "efficiency_of_an_ideal_solar_cell_0.5_μm_thick_by_direct_absorption_percent": 0.0}, "structure": {"cell": {"a": 9.63, "b": 7.27, "c": 9.804, "beta": 119.72}, "sites": [["Sr", "2e", 0.0106, 0.25, 0.2354], ["Sr", "2e", 0.2283, 0.25, 0.9818], ["Sr", "4f", 0.3374, 0.0016, 0.6739], ["Bi", "2e", 0.7638, 0.25, 0.7605], ["P", "2e", 0.3882, 0.25, 0.362], ["P", "2e", 0.63, 0.25, 0.0365], ["P", "2e", 0.965, 0.25, 0.5946], ["O", "2e", 0.1476, 0.25, 0.6726], ["O", "2e", 0.3312, 0.25, 0.4833], ["O", "2e", 0.5228, 0.25, 0.8561], ["O", "2e", 0.5274, 0.25, 0.1177], ["O", "2e", 0.5718, 0.25, 0.4419], ["O", "2e", 0.8846, 0.25, 0.4149], ["O", "2e", 0.9692, 0.25, 0.9688], ["O", "4f", 0.0949, 0.5806, 0.3518], ["O", "4f", 0.2631, 0.577, 0.9072], ["O", "4f", 0.3218, 0.0801, 0.2523]], "relaxed_in": "r²SCAN", "starting_structure": "a calculated one from the Materials Project"}, "ground_state": {"method": "r²SCAN", "program": "dft", "energy_above_hull_meV_per_atom": 7, "magnetic_order": "none"}, "notes_on_the_results": {"notes": ["Every transition is moved up by 0.81 eV, which makes the least direct gap 5.69 eV, as in HSE06. The band gap in HSE06 is 5.53 eV, and without phonons nothing is absorbed between the two.", "The transition across r²SCAN's least direct gap, at a point near k = (0.03, 0.42, −0.48), is weak: its Kane energy 2|p|²/m is 0.49 eV, as a mean over polarisations. The first transition at that point whose mean Kane energy is 1 eV or more lies 0.06 eV higher. But absorption is strong just above that gap, so the transition across the least direct gap doesn't describe the edge.", "Some polarisation reaches 1 per μm at 5.69 eV, and at 5.88 eV all of them do, a spread of 0.20 eV. The first polarisation lies along b and the last nearly perpendicular to the bc plane, 90° apart.", "Up to 13 eV, the mean ε₂, smoothed by 0.1 eV, has peaks of 1.3 at 6.0 eV, 2.4 at 7.0 eV, 2.3 at 8.2 eV and 3.3 at 11.6 eV.", "Spin–orbit coupling, which is left out, narrows the least direct gap by 0.87 eV, and may move the onsets by as much.", "The remaining notes are on the crystal's structure and ground state.", "The ground state's band edges weren't searched for again with spin–orbit coupling, so its gap with that may be too wide.", "Without spin–orbit coupling, a wide gap in r²SCAN of an oxide of Bi is typically within about 10% of the measured edge of absorption."]}, "run_times": {"this_property": ["HSE06 single point with band energies (42 atoms, 12 k-points, bands at 6 k-points): 33 s on 32 vCPUs (AMD EPYC).", "r²SCAN single point with independent-particle optics (42 atoms, 36 k-points, 18-point k-mesh for the optics, 315 bands, k·p interpolation between the k-points): 52 s on 16 vCPUs (AMD EPYC).", "r²SCAN single point with independent-particle optics (42 atoms, 36 k-points, 1 k-point for the optics, 120 empty bands): 30 s on 16 vCPUs (AMD EPYC).", "Together these used 39 vCPU-minutes."]}}